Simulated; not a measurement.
{"formula": "NaPtTeO6", "space_group": "P-31c", "property": "orbital make-up of the electronic states", "method": {"name": "r²SCAN, with Löwdin's projections of the states", "program": "our DFT code", "known_error": "In our tests on 61 crystals, our DFT code and VASP agreed within 0.05 eV on a centre and 1 point on a share nine times in ten, but another choice of orbitals often changes a share by 10 to 60% of itself, and typically moves a centre by 0.1 eV, or by 0.3 for an early metal's d and 0.7 for a metal's p."}, "notes": ["Our DFT code projects the states on free atoms' orbitals, made orthogonal by Löwdin's method, and our own script averages over energy, so counts and shares are approximate.", "A shell's centre is the mean energy of the middle 80% of its filled states, over all its element's atoms, and its marks are the means around their 10% and 90% points. Its count includes its share of the bonds, so a formally empty shell has one too.", "What a shell has below the lowest energy that is counted, as in the 2s bands of N, O and F, is left out, so its count can be short.", "Energies are from the Fermi level, and states are counted down to −12 eV, or −17 for Te 5s. A shell may have gaps between its marks, so its centre is a mean and needn't be a level. Weight in a distant band can pull a mark far out, and the centre too.", "Densities of states are of both spins, and are converged to about 5%, except beside narrow peaks and in dips. Those at the Fermi level are averaged over about 0.1 eV, so beside a steep edge they take in its tail.", "The rest of the states lies in shells that aren't named, such as most elements' outer s, or in no orbital, as between the atoms. Most metals' empty p shells aren't projected on, so their neighbours' counts and shares take in part of that weight.", "These states are calculated without spin–orbit coupling, which would split Pt 5d and Te 5p.", "The remaining notes are on the crystal's structure and ground state.", "Without a U, r²SCAN can turn an insulating oxide or halide with moments into a metal.", "r²SCAN can give a metal moments that are too large, or that the real one lacks, and can choose the wrong order."], "caution": "The crystal's structure or ground state is in some doubt; see the notes after the results.", "structure": {"cell": {"a": 5.189, "c": 10.108}, "sites": [["Na", "2b", 0, 0, 0], ["Pt", "2c", "1/3", "2/3", 0.25], ["Te", "2d", "2/3", "1/3", 0.25], ["O", "12i", 0.005, 0.3693, 0.6446]], "relaxed_in": "r²SCAN", "starting_structure": "a calculated one from the Alexandria database"}, "values": {"filled_shells": {"Pt 5d": {"electrons_per_atom": 7.3, "centre_eV": -4.24, "lower_mark_eV": -6.8, "upper_mark_eV": -0.4}, "Te 5s": {"electrons_per_atom": 0.8, "centre_eV": -9.76, "lower_mark_eV": -10.2, "upper_mark_eV": -5.7}, "Te 5p": {"electrons_per_atom": 1.2, "centre_eV": -5.72, "lower_mark_eV": -7.1, "upper_mark_eV": -2.7}, "O 2p": {"electrons_per_atom": 4.9, "centre_eV": -3.11, "lower_mark_eV": -6.5, "upper_mark_eV": -0.9}}, "states_at_the_fermi_level_per_eV_per_atom": 0.46, "mean_states_per_eV_per_atom_in_ranges_from_the_fermi_level": {"−1.5 to 0 eV": 0.56, "−0.3 to 0 eV": 0.53, "0 to 0.3 eV": 0.38, "0 to 1.5 eV": 0.076}, "shares_at_the_fermi_level_percent": {"O 2p": 65, "Pt 5d": 32, "Te 5p": 1, "the rest": 2}, "states_at_the_fermi_level_per_eV_per_atom_of_its_element": {"Pt 5d": 1.34, "Te 5s": 0.011, "Te 5p": 0.035, "O 2p": 0.45}}, "ground_state": {"method": "r²SCAN", "program": "our DFT code", "energy_above_hull_meV_per_atom": 43, "magnetic_order": "ferromagnetic", "kind_of_order_is_decided_in_this_method": false}, "notes_on_the_results": {"notes": ["Within 1.5 eV of the Fermi level the density of states, per eV and atom and averaged over about 0.1 eV, is highest (0.98) at −1.45 eV. It stays above half of that from −2.48 to −1.32 eV, which reaches beyond those 1.5 eV. Within 1.5 eV of the Fermi level it is lowest (0.000) at the upper end of that range.", "The remaining notes are on the crystal's structure and ground state.", "The magnetic order is undecided, since the lowest states are too close to rank with confidence."]}, "run_times": {"this_property": ["Our DFT code, r²SCAN single point with density of states (18 atoms, 256 k-points, 1,575-point k-mesh for the density of states, spin-polarised): 1.8 min on 16 vCPUs (AMD EPYC)."]}}